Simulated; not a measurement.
{"formula": "Ti2Mo2C3", "space_group": "C2/m", "property": "Bader charges", "method": {"name": "r²SCAN, with Bader's analysis of the density", "program": "our DFT code", "known_error": "In our tests on over 100 crystals, our DFT code's and VASP's mean charges of an element differed by 0.01 e in the median, and by about 0.3 e at most, in perchlorates, where our DFT code's match a calculation with all the electrons."}, "notes": ["A Bader charge is not an oxidation state: in a salt it's usually smaller, and in an alloy it also counts how the atoms share the space.", "Our own script averages the atoms' charges, and gives any maximum of the density on a bond between two like atoms of a non-metal or metalloid to those atoms.", "Electrons between the atoms, as in an electride, count as an atom's unless the density has a maximum there."], "structure": {"cell": {"a": 10.008, "b": 3.067, "c": 5.309, "beta": 100.15}, "sites": [["Ti", "4i", 0.1324, 0, 0.3706], ["Mo", "4i", 0.3727, 0, 0.1053], ["C", "2a", 0, 0, 0], ["C", "4i", 0.2504, 0, 0.7426]], "relaxed_in": "r²SCAN", "starting_structure": "a calculated one from the Alexandria database"}, "values": {"mean_charges_e": {"Ti": 1.49, "Mo": 1.1, "C": -1.72}, "mean_basin_volumes_Å3": {"Ti": 9.9, "Mo": 13.7, "C": 11.0}}, "ground_state": {"method": "r²SCAN", "program": "our DFT code", "energy_above_hull_meV_per_atom": 127, "magnetic_order": "none"}, "notes_on_the_results": {"notes": ["The remaining notes are on the crystal's structure and ground state.", "Another structure of this formula, one from Alexandria in space group C2/m too but with its atoms arranged differently, lies 92 meV per atom below the crystal."]}, "run_times": {"this_property": ["Our DFT code, r²SCAN single point with Bader charges (7 atoms, 1,024 k-points): 22 s on 4 vCPUs (AMD EPYC)."]}}